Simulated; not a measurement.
{"material": "amorphous SiO₂/largely crystalline HfO₂ with an oxide layer of 50% Tl and 50% Y", "family": "dipole layers between amorphous silica and largely crystalline hafnia", "design": {"dopant": "Y", "codopant": "Tl", "share": 50}, "added_cations_1e14_per_cm2": {"Tl": 3.63, "Y": 3.63}, "method": "Learned potentials made this structure. NEP89 quenched the two films, and PET-MAD relaxed them, and then, with every mass set to 25 u, melted the middle of the stack at 5000 K, held it at 3200 K for 4.5 ps, cooled it to 1400 K in 9 ps and then to 100 K, and relaxed it. r²SCAN at 500 eV (PAW, Γ point, dipole correction) then relaxed it for up to 12 steps, towards 0.12 eV/Å. Atoms tagged 0 stayed where the potentials put them, and those tagged 2 moved as one body. The undoped stacks' and crystalline oxides' values were calculated beforehand in the DFT code, with the same PAW files. A threshold shift is the vacuum step of a blank, which is the same stack with a layer of HfO₂, less this stack's.", "check_against_measurements": "This method missed its check: for six elements, differences between mean shifts were 0.32 V off, where 0.25 was allowed and predicting no change gives 0.44. That supports a large change's direction, and not its size. The other quantities are unchecked. No measured shift was compared for Tl. Measured with Y alone, in other stacks: −0.14 V for 0.1 nm of its oxide, and −0.22 V for 0.7 nm (Zheng et al., IEEE Transactions on Electron Devices, 2022).", "limits": "There is no silicon channel, gate metal or fixed charge, and the layer was put at the interface by hand. The potentials have no explicit long-range electrostatics. PET-MAD's energies favour large dipoles more than r²SCAN's do, so it probably exaggerates differences between layers. The slab's free faces can set its gap. The melt's height is fixed by an assumed volume for each oxide, which the added thickness mostly repeats.", "note": "This is one small glass. Its step scatters from glass to glass by 0.6 to 1.2 V, depending on the layer, so only the mean of many is a prediction. A state's shares are as the DFT code divides it among the atoms, and another division would give other shares.", "zero_of_the_shifts": "The blank only adds HfO₂ to HfO₂, which should shift nothing, yet its vacuum step lies 0.26 ± 0.05 V from that of the stack with no layer, for an unknown cause. So the zero of these shifts is unsure by about that much, and those from the blank were mostly more negative than the measured ones.", "threshold_shift_of_all_cells_V": {"mean": -0.823, "standard_error": 0.08, "cells": 124, "mean_from_the_stack_with_no_layer": -0.56}, "r2SCAN": {"vacuum_step_hafnia_less_silica_eV": -2.163, "slab_gap_eV": 3.291, "highest_filled_state_shares": {"O": 0.57, "Si": 0.0, "Hf": 0.04, "Y": 0.01, "Tl": 0.38}, "lowest_empty_state_shares": {"O": 0.42, "Si": 0.0, "Hf": 0.26, "Y": 0.01, "Tl": 0.32}, "threshold_shift_V": 0.16, "largest_force_left_eV_per_angstrom": 0.34, "dopants": {"Tl": {"effective_coordination_number": 4.03, "oxygen_bond_angstrom": 2.608, "share_of_its_oxygens_on_Si": 0.39, "share_of_its_oxygens_on_Hf": 0.67}, "Y": {"effective_coordination_number": 5.4, "oxygen_bond_angstrom": 2.244, "share_of_its_oxygens_on_Si": 0.48, "share_of_its_oxygens_on_Hf": 0.7}}, "Si_O_Si_bridges": 42, "oxygens_on_one_Si": 12, "O_O_bonds": 0}, "structure_from_the_learned_potentials": {"cell_angstrom": [10.5, 10.5, 30.0], "elements": "O O Si O Si Si Si O O O O Si O O O O O O O Si O Si O Si O Si Si O O Si O Si O O O O O Si O O Si O Si Si O O Si O O O O Si Si O O O Si O Si O O O O O O O O Si O Si Si O Hf O O Hf O Hf O O Hf O Hf O O O O O Hf Hf O O Hf O O O O Hf O O Hf O O O O O O O Hf Hf O O O O Hf O Hf O Hf Hf O O Hf Hf Hf O O Hf O O Hf O Hf O O O O Hf O Hf O O O O O Y O Y Tl Y O Tl Y O O O Tl O O Tl", "tags": "0111000110110110100101010110110110111100010001011111101100011000100111012211111112222121122112112121121111221221212222211222112122222111221121211111111111111111", "positions_angstrom": [[1.367, 3.552, 9.292], [6.435, 1.845, 12.981], [8.523, 5.003, 10.417], [8.188, 3.905, 13.118], [2.68, 0.043, 7.497], [1.785, 3.06, 7.796], [7.221, 2.867, 6.181], [6.797, 5.924, 13.989], [9.003, 8.52, 10.964], [1.906, 1.447, 7.729], [6.497, 8.473, 11.505], [5.021, 9.009, 11.898], [5.672, 4.278, 8.884], [2.132, 8.924, 14.341], [4.543, 8.752, 13.463], [3.459, 10.0, 8.843], [3.846, 1.522, 13.124], [0.466, 3.497, 6.871], [2.461, 7.602, 8.823], [5.073, 1.546, 12.124], [6.526, 1.433, 5.78], [3.28, 7.813, 14.013], [8.234, 2.994, 7.533], [7.664, 9.39, 10.789], [9.153, 5.465, 6.803], [7.212, 5.145, 12.686], [7.701, 0.829, 13.046], [6.089, 9.77, 7.014], [7.928, 0.277, 11.55], [5.444, 8.668, 17.372], [8.081, 5.749, 9.122], [0.094, 8.76, 11.088], [5.124, 0.056, 11.5], [5.876, 3.805, 6.394], [1.513, 0.847, 14.289], [0.801, 7.336, 11.351], [5.888, 4.776, 11.754], [0.767, 3.99, 10.738], [10.291, 7.312, 8.116], [7.688, 7.738, 7.591], [4.943, 3.433, 7.705], [10.064, 9.56, 14.773], [8.811, 6.591, 7.924], [9.366, 3.856, 6.651], [3.839, 0.305, 6.349], [3.858, 8.369, 10.973], [5.399, 0.698, 6.746], [5.09, 2.539, 10.827], [1.813, 4.936, 11.542], [0.57, 6.141, 13.731], [8.198, 5.944, 11.684], [1.442, 6.299, 12.402], [9.578, 3.077, 13.286], [5.242, 8.067, 8.804], [10.082, 4.899, 10.218], [0.101, 3.063, 11.945], [3.756, 8.474, 9.375], [8.5, 3.417, 5.261], [6.584, 8.789, 8.181], [7.67, 3.606, 10.426], [2.929, 6.766, 12.867], [1.533, 9.385, 7.201], [3.312, 3.668, 7.494], [7.314, 9.8, 9.23], [7.323, 10.199, 14.125], [0.505, 9.265, 9.593], [5.182, 1.82, 7.936], [0.835, 9.964, 13.893], [9.068, 1.552, 13.494], [6.037, 3.797, 10.431], [1.046, 8.33, 8.379], [0.53, 9.751, 12.296], [8.462, 9.705, 23.204], [4.964, 0.641, 24.731], [6.778, 3.794, 19.233], [1.206, 0.574, 18.685], [8.231, 9.644, 20.915], [2.888, 6.225, 17.22], [8.524, 7.411, 19.465], [4.911, 4.251, 20.987], [8.472, 0.361, 19.239], [10.209, 5.573, 22.923], [1.457, 4.454, 23.208], [3.212, 0.317, 22.92], [3.21, 5.564, 22.913], [4.455, 9.887, 17.026], [10.212, 0.322, 22.912], [3.971, 2.682, 18.75], [10.173, 2.868, 20.636], [6.712, 7.04, 24.305], [1.46, 0.639, 24.733], [8.217, 10.482, 17.186], [6.777, 8.275, 20.555], [1.457, 3.081, 24.682], [10.249, 9.622, 18.718], [4.38, 2.219, 15.789], [4.957, 3.083, 24.686], [3.164, 3.097, 16.98], [3.209, 3.039, 22.726], [3.134, 5.173, 19.009], [6.454, 2.503, 20.703], [8.459, 5.893, 24.739], [2.093, 1.348, 17.098], [1.541, 1.87, 20.257], [1.856, 4.664, 16.45], [4.512, 4.758, 16.882], [10.21, 8.296, 22.726], [6.711, 8.294, 22.722], [5.217, 5.088, 18.904], [10.211, 7.043, 24.31], [4.961, 5.891, 24.728], [1.372, 4.24, 21.113], [10.212, 3.046, 22.725], [8.938, 4.507, 20.818], [3.212, 7.038, 24.301], [3.211, 8.29, 22.717], [10.212, 1.789, 24.306], [6.713, 0.322, 22.914], [6.712, 1.787, 24.31], [3.161, 3.204, 20.576], [8.443, 1.822, 20.906], [8.462, 0.64, 24.732], [1.461, 9.704, 23.204], [3.211, 1.788, 24.31], [8.291, 9.332, 15.635], [4.638, 1.685, 20.971], [8.46, 8.335, 24.678], [9.978, 7.711, 18.018], [4.96, 8.332, 24.675], [8.463, 3.081, 24.68], [4.96, 4.45, 23.207], [6.712, 5.569, 22.916], [8.461, 4.456, 23.21], [9.784, 5.561, 18.02], [6.631, 1.155, 19.176], [1.31, 7.356, 17.346], [1.463, 8.333, 24.676], [4.962, 9.704, 23.204], [9.921, 1.778, 18.884], [8.138, 5.449, 19.128], [1.463, 5.892, 24.734], [2.571, 9.948, 19.466], [6.706, 3.042, 22.729], [6.269, 6.381, 20.06], [5.124, 9.366, 21.059], [10.42, 5.46, 15.64], [3.688, 7.017, 15.359], [4.592, 0.242, 19.306], [6.908, 2.368, 16.418], [3.487, 0.405, 15.067], [10.252, 3.601, 14.636], [3.273, 7.731, 20.357], [5.859, 6.205, 15.799], [6.897, 5.574, 17.565], [9.106, 7.541, 16.29], [6.44, 8.331, 16.138], [2.49, 3.45, 13.739], [6.242, 9.064, 18.738], [4.676, 7.242, 17.779], [0.425, 6.572, 20.718]]}, "structure_after_r2SCAN": {"cell_angstrom": [10.5, 10.5, 30.0], "elements": "O O Si O Si Si Si O O O O Si O O O O O O O Si O Si O Si O Si Si O O Si O Si O O O O O Si O O Si O Si Si O O Si O O O O Si Si O O O Si O Si O O O O O O O O Si O Si Si O Hf O O Hf O Hf O O Hf O Hf O O O O O Hf Hf O O Hf O O O O Hf O O Hf O O O O O O O Hf Hf O O O O Hf O Hf O Hf Hf O O Hf Hf Hf O O Hf O O Hf O Hf O O O O Hf O Hf O O O O O Y O Y Tl Y O Tl Y O O O Tl O O Tl", "tags": "0111000110110110100101010110110110111100010001011111101100011000100111012211111112222121122112112121121111221221212222211222112122222111221121211111111111111111", "positions_angstrom": [[1.367, 3.552, 9.292], [6.49, 1.91, 12.965], [8.533, 5.024, 10.425], [8.21, 3.958, 13.143], [2.68, 0.043, 7.497], [1.785, 3.06, 7.796], [7.221, 2.867, 6.181], [6.78, 5.932, 13.989], [9.031, 8.562, 11.011], [1.906, 1.447, 7.729], [6.526, 8.51, 11.498], [5.05, 9.034, 11.894], [5.672, 4.278, 8.884], [2.207, 9.054, 14.292], [4.638, 8.729, 13.454], [3.459, 10.0, 8.843], [3.919, 1.635, 13.192], [0.466, 3.497, 6.871], [2.461, 7.602, 8.823], [5.105, 1.59, 12.152], [6.526, 1.433, 5.78], [3.328, 7.905, 14.019], [8.234, 2.994, 7.533], [7.692, 9.422, 10.788], [9.153, 5.465, 6.803], [7.215, 5.169, 12.683], [7.752, 0.889, 13.027], [6.089, 9.77, 7.014], [7.95, 0.319, 11.536], [5.569, 8.902, 17.343], [8.081, 5.749, 9.122], [0.125, 8.791, 11.088], [5.117, 0.092, 11.55], [5.876, 3.805, 6.394], [1.546, 0.978, 14.187], [0.833, 7.376, 11.375], [5.897, 4.794, 11.748], [0.794, 4.039, 10.735], [10.291, 7.312, 8.116], [7.688, 7.738, 7.591], [4.943, 3.433, 7.705], [10.13, 9.66, 14.613], [8.811, 6.591, 7.924], [9.366, 3.856, 6.651], [3.839, 0.305, 6.349], [3.875, 8.399, 10.975], [5.399, 0.698, 6.746], [5.111, 2.549, 10.83], [1.855, 4.989, 11.527], [0.587, 6.16, 13.727], [8.197, 5.974, 11.685], [1.475, 6.338, 12.416], [9.615, 3.153, 13.313], [5.242, 8.067, 8.804], [10.097, 4.943, 10.235], [0.144, 3.143, 11.976], [3.756, 8.474, 9.375], [8.5, 3.417, 5.261], [6.584, 8.789, 8.181], [7.686, 3.622, 10.438], [2.946, 6.808, 12.925], [1.533, 9.385, 7.201], [3.312, 3.668, 7.494], [7.314, 9.8, 9.23], [7.38, 10.298, 14.144], [0.505, 9.265, 9.593], [5.182, 1.82, 7.936], [0.923, 10.081, 13.784], [9.113, 1.624, 13.472], [6.05, 3.807, 10.43], [1.046, 8.33, 8.379], [0.64, 9.846, 12.197], [8.781, 10.178, 23.13], [5.283, 1.113, 24.657], [7.008, 4.22, 19.152], [1.651, 1.052, 18.759], [8.573, 10.063, 20.858], [2.978, 6.484, 17.271], [8.822, 7.876, 19.372], [5.164, 4.71, 20.907], [8.945, 0.745, 19.222], [10.528, 6.046, 22.848], [1.776, 4.926, 23.134], [3.531, 0.79, 22.845], [3.529, 6.037, 22.839], [4.57, 10.1, 16.978], [10.531, 0.795, 22.837], [3.688, 2.605, 18.737], [10.498, 3.327, 20.58], [7.03, 7.513, 24.23], [1.778, 1.112, 24.658], [8.778, 10.123, 17.299], [7.084, 8.731, 20.499], [1.776, 3.554, 24.608], [10.748, 10.073, 18.855], [4.556, 2.403, 15.818], [5.275, 3.555, 24.612], [3.335, 3.358, 16.944], [3.528, 3.511, 22.652], [3.386, 5.311, 19.004], [6.882, 2.908, 20.613], [8.778, 6.365, 24.664], [2.19, 1.614, 16.891], [1.751, 2.206, 20.506], [1.989, 4.926, 16.489], [4.729, 4.944, 16.95], [10.529, 8.768, 22.651], [7.029, 8.766, 22.647], [5.487, 5.586, 18.955], [10.53, 7.516, 24.236], [5.28, 6.364, 24.653], [1.663, 4.699, 21.03], [10.531, 3.519, 22.65], [9.115, 4.919, 20.823], [3.531, 7.51, 24.227], [3.53, 8.763, 22.643], [10.531, 2.262, 24.232], [7.031, 0.794, 22.84], [7.031, 2.26, 24.235], [3.416, 3.604, 20.515], [8.835, 2.189, 20.857], [8.781, 1.112, 24.658], [1.78, 10.177, 23.129], [3.53, 2.26, 24.236], [8.438, 9.338, 15.548], [5.07, 2.16, 20.819], [8.779, 8.807, 24.603], [10.133, 8.276, 17.875], [5.279, 8.805, 24.601], [8.782, 3.554, 24.606], [5.279, 4.922, 23.133], [7.031, 6.041, 22.842], [8.78, 4.929, 23.135], [10.044, 5.952, 18.02], [7.086, 1.511, 19.049], [1.541, 7.756, 17.506], [1.782, 8.806, 24.602], [5.281, 10.176, 23.129], [10.31, 2.234, 18.803], [8.41, 5.886, 19.094], [1.782, 6.364, 24.659], [2.967, 10.35, 19.52], [7.025, 3.515, 22.654], [6.609, 6.826, 20.095], [5.451, 9.836, 21.011], [10.47, 5.563, 15.679], [3.732, 7.168, 15.408], [4.971, 0.646, 19.229], [6.959, 2.653, 15.991], [3.465, 0.618, 15.158], [10.263, 3.676, 14.68], [3.59, 8.174, 20.316], [5.944, 6.401, 15.792], [7.111, 6.04, 17.565], [9.338, 7.617, 16.13], [6.546, 8.517, 16.111], [2.456, 3.508, 13.727], [6.374, 9.357, 18.674], [4.815, 7.472, 17.785], [0.704, 7.124, 20.631]]}, "run_times": ["melt and quench of 2 cells with the learned potential PET-MAD, 64 runs (160 atoms): 2,143 to 5,660 s each on 4 vCPUs (AMD EPYC, Intel Xeon).", "r²SCAN relaxation, 124 runs (160 atoms): 97 to 1,588 s each on 16 vCPUs (AMD EPYC, Intel Xeon).", "HSE06 single point, 4 runs (160 atoms): 531 to 1,010 s each on 16 vCPUs (AMD EPYC, Intel Xeon)."]}